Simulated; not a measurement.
{"material": "amorphous Sn₇₀Ga₁₈W₁₂ oxide", "family": "amorphous oxide semiconductors", "design": {"base": "Sn", "second": "Ga", "second_percent": 18, "third": "W", "third_percent": 12, "fourth": null, "fourth_percent": 0}, "nominal_atomic_percent": {"Ga": 5.94, "O": 67.0, "Sn": 23.1, "W": 3.96}, "method": "The learned potential PET-MAD-S 1.6 cooled 6 melts of about 100 atoms (starting temperature 3100 to 3600 K) at 69 to 80 K/ps, with its pressure corrected to DFT's, to 45% of their starting temperature, and then to 300 K in a few ps. r²SCAN+rVV10 then relaxed each glass's atoms and volume at 0 K. Springs kept the hot anions from pairing. So fast a quench leaves more disorder than a real glass has, and the composition may really crystallise or unmix. VASP then calculated the cells in r²SCAN+rVV10 at one k-point, without spin. A cell counts as relaxed if no force is over 0.15 eV/Å. A learned potential proposes how the ions follow a strain or a field, and directions in which it slides are pinned. That can leave one cell's modulus a fifth too high. The moduli are Voigt's averages, an upper bound. Neighbours are counted within 1.32 times the cation's usual distance to its three nearest anions, and their means are over the cations. The mean bond length averages each kind of bond's median. The formation energy is from the elements' crystals and molecules, whose runs had their own cutoff and k-meshes, with no correction. The electrons' responses are plain r²SCAN's. ε∞ is from our DFT code, by perturbation theory on a 3×3×3 mesh, with the cells as VASP had relaxed them. The ions' part of κ is VASP's, with Born charges from a finite field at one k-point. The spectrum is VASP's, of independent electrons on a 3×3×3 mesh, with the empty bands raised by HSE06's shift. Tauc's line is fitted where α is 30,000 to 200,000 per cm, and no gap is given where it ends well below the cells' lowest transitions. The index is at 633 nm, from our DFT code's ε∞, with that spectrum's dispersion.", "check_against_measurements": {"summary": "Against measurements on dense films and bulk glasses of oxides and oxynitrides, this method's mean error, and its root-mean-square error in a change, were: density 1% low and 5% (45 cases); Young's modulus 18% low and 21% (29 cases); index 1% high and 3% (34 cases); dielectric constant κ 3% low and 37% (76 cases); Tauc gap 13% low and 23% (31 cases, and 1 with no value). Over amorphous materials of all sorts, they were 1% high and 2% for 50 bond lengths, and 1% high and 13% for 53 coordination numbers. No formation energy or thermal conductivity was compared. Those cases had ε∞ from VASP's finite field at one k-point, so the index and κ with our DFT code's ε∞ haven't been compared with measurements.", "properties": {"density": {"bar": "met", "least_change_taken_as_resolved": "12%"}, "Young's modulus": {"bar": "missed, with an error in a change of 21% (23% among films), against a bar of 11% and 64% for predicting no change", "least_change_taken_as_resolved": "26%"}, "refractive index": {"bar": "missed, with an error in a change of 4.1% among films, against a bar of 3.5% and 19% for predicting no change", "least_change_taken_as_resolved": "7%"}, "dielectric constant κ": {"bar": "missed, with an error in a change of 37% (45% among films), against a bar of 15% and 90% for predicting no change", "least_change_taken_as_resolved": "57%"}, "mean bond length": {"bar": "missed, with an error in a change of 2.7% among films, against a bar of 2% and 22% for predicting no change", "least_change_taken_as_resolved": "4%"}, "mean coordination number": {"bar": "missed, with an error in a change of 13% (15% among films), against a bar of 10% and 69% for predicting no change", "least_change_taken_as_resolved": "17%"}}}, "density_g_per_cm3": {"mean": 6.338, "standard_error": 0.071, "cells": 6}, "youngs_modulus_gpa": {"mean": 121.94, "standard_error": 5.666, "cells": 5}, "refractive_index": {"mean": 2.057, "standard_error": 0.019, "cells": 4}, "static_dielectric_constant": {"mean": 13.519, "standard_error": 0.629, "cells": 4}, "tauc_gap_ev": {"mean": 3.161, "standard_error": 0.102, "cells": 4}, "mean_coordination": {"mean": 5.613, "standard_error": 0.05, "cells": 6}, "mean_bond_length_angstrom": {"mean": 2.016, "standard_error": 0.003, "cells": 6}, "formation_energy_ev_per_atom": {"mean": -1.833, "standard_error": 0.006, "cells": 6}, "reuss_lower_bound_on_youngs_modulus_gpa": 114.722, "neighbours": {"Ga": {"O": {"number": 5.028, "median_distance_angstrom": 1.923}}, "O": {"Ga": {"number": 0.448, "median_distance_angstrom": 1.923}, "Sn": {"number": 2.02, "median_distance_angstrom": 2.063}, "W": {"number": 0.297, "median_distance_angstrom": 1.838}}, "Sn": {"O": {"number": 5.871, "median_distance_angstrom": 2.063}}, "W": {"O": {"number": 5.0, "median_distance_angstrom": 1.838}}}, "spectrum": {"note": "Near and below the gap it includes the defect states that so fast a quench leaves.", "photon_energy_ev": [2.2, 2.7, 3.2, 3.7, 4.2, 4.7, 5.2, 5.7, 6.2], "epsilon_2": [0.0, 0.001, 0.034, 0.267, 0.737, 1.221, 1.741, 2.252, 2.644]}, "notes_on_the_results": {"remarks": ["Cell 4 gave no elastic constants. They came out unstable, which this method's noise can cause.", "HSE06's highest filled and lowest empty levels at Γ, which may be a defect's, lie 2.69, 2.89, 3.08, 2.94 eV apart in the cells. It puts the six levels on each side of the gap 1.12 eV further apart, on average, than r²SCAN does.", "Tauc's line is fitted to the cells' mean r²SCAN spectrum of independent electrons, raised by that much, where α is 30,000 to 200,000 cm⁻¹. α first reaches 10,000 cm⁻¹ at 3.55 eV and 100,000 cm⁻¹ at 4.50 eV.", "The cells' own indices are 2.103, 2.057, 2.059, 2.009, and those cells' mean density is 6.292 g/cm³."]}, "run_times": ["r²SCAN response to a field in our DFT code, 4 runs (100 atoms): 31 to 38 s each on one H100."]}